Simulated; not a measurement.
{"material": "Hf0.5Zr0.5O2 with Ti on 12.5% of the cation sites, as a (111) film at +2% biaxial strain", "wanted": "its permittivity, stiffness and piezoelectric constants", "series": ["Hf0.5Zr0.5O2 with n Ti on cation sites, in a cell of 32 formula units, as a (111) film at +2% strain: the number n changes", "Hf0.5Zr0.5O2 with 4 X on cation sites, in a cell of 32 formula units, as a (111) film at +2% strain: the element X changes", "Hf0.5Zr0.5O2 with 4 Ti on cation sites, in a cell of 32 formula units, as a (111) film: the strain changes", "Fluorite oxides with 4 Ti on cation sites, in a cell of 32 formula units, as a (111) film at +2% strain: the host changes"], "method": "Plane-wave PAW DFT in our DFT code, at 0 K, in a neutral periodic cell of 32 formula units, Hf14Zr14Ti4O64, with a smooth cutoff centred at 570 eV (510 in HSE06). Structures were searched with the learned potential PET-MAD, and relaxed on the forces of r²SCAN+rVV10. The cations are in one fixed quasi-random arrangement. The search for the tetragonal phase leans against forms in which Hf and Zr lose their eighth bond, so such a form can lie lower. The film is a bulk cell with no surfaces, whose plane is held at this strain from the same composition's stress-free polar phase (positive is tensile). It can stretch and shear out of that plane. The other phases are clamped to that plane, each in the lowest of the orientations that fit it best. One that wasn't found may last in an orientation that fits less well. Values in r²SCAN, PBEsol and LDA are each relaxed again in that functional, on its own lattice. Gaps are between the last filled and the first empty level on four k-points that include Γ, after a search for lower electronic states, and HSE06's are on the r²SCAN+rVV10 structures. Optical permittivities and Born charges are by perturbation theory, on k-points that our DFT code refines. The ions' harmonic response, the stiffness and the Berry phases are by finite differences on the k-point (¼, ¼, ¼).", "definitions": "Permittivities are relative and at fixed strain, stiffnesses are at fixed field, and piezoelectric constants are the proper ones. All are those of one domain, with no part from moving walls, hopping defects or a change of phase. Axes 1, 2 and 3 are x, y and z, which lie along or near each cell's a, b and c. In the polar phase a is the long axis, and c points along the polarisation as counted from the fluorite structure. The tetragonal phase has a cell like the fluorite's, and its fourfold axis is that of its largest shift, which is usually a. d33f is along the normal of the film, with the plane across it clamped. A mean is a third of the trace. Stiffnesses are the slopes of the stress in the strained state, and C13 is that of σ3. The effective polar frequency is that at which one vibration with all the Born charges' strength would give the ions' part of the permittivity. The shifts are means along axis 3, for a field or a strain along it, and linearity is tested only there. Coordinations are Hoppe's effective ones.", "known_errors": ["Mean errors of r²SCAN+rVV10 against measurements at room temperature, with marks that were set beforehand: monoclinic and polar fluorites' static permittivity, 17% on 4 values (mark 25%); bulk yttria-stabilised zirconia's static permittivity, 21% on 4 values (mark 20%) and 44% on 1 change with doping, which misses; doped tetragonal and cubic films' static permittivity, 41% on 6 values (mark 25%), which misses; yttria-stabilised zirconia's optical permittivity, 9% on 1 value (mark 10%).", "For HfO2 and its alloys alone, the sizes were off by these amounts: static permittivity −31 to +145% (8 values).", "For ZrO2 and its alloys alone, the sizes were off by these amounts: static permittivity −11 to +27% (6 values); optical permittivity +9% (1 value).", "Laboratories differ by up to about half on these permittivities. Stiffnesses, piezoelectric constants, strained films and uncompensated vacancies weren't checked against measurements.", "Against denser k-meshes, in one or two doped cells, the semilocal permittivities, stiffnesses and e33 moved by 0.2% at most, and the shears' e by under 2%, but the one k-point splits tetragonal HfO2's two equal principal values by up to 6%.", "In 16 polar cells VASP, along our DFT code's patterns of shifts, differed on average by 2.9% in the ions' part of ε33, 3.7% in e33 and 0.6% in C33.", "In 3 doped hafnias, the standard deviation between two or three quasi-random arrangements was 0 to 2% in the monoclinic phase's mean static permittivity, 1 to 5% in the polar one's, 18 to 39% in the tetragonal one's and 7 to 43% in e33.", "In 5 doped zirconias, the standard deviation between two or three quasi-random arrangements was 0 to 1% in the monoclinic phase's mean static permittivity, 1 to 10% in the polar one's, 2 to 7% in the tetragonal one's and 3 to 32% in e33."], "doubts": ["Some of these results are doubtful; see the notes after them."], "phases": {"polar orthorhombic (Pca2₁)": {"mean_static_permittivity": {"r²SCAN+rVV10": 36.3, "r²SCAN": 35.2, "PBEsol": 40.3, "LDA": 31.3}, "static_permittivity_normal_to_the_film": {"r²SCAN+rVV10": 36.8, "r²SCAN": 38.0, "PBEsol": 38.9, "LDA": 27.8}, "static_permittivity_11_22_33": {"r²SCAN+rVV10": [24.5, 38.2, 46.1], "r²SCAN": [22.9, 37.9, 44.8], "PBEsol": [28.3, 42.9, 49.6], "LDA": [25.2, 34.6, 34.2]}, "mean_optical_permittivity": {"r²SCAN+rVV10": 5.07, "r²SCAN": 5.01, "PBEsol": 5.54, "LDA": 5.59}, "e33_C_per_m2": {"r²SCAN+rVV10": -3.68, "r²SCAN": -3.56, "PBEsol": -3.7, "LDA": -2.42}, "e31_C_per_m2": {"r²SCAN+rVV10": -6.4, "r²SCAN": -5.46, "PBEsol": -6.8, "LDA": -3.92}, "e32_C_per_m2": {"r²SCAN+rVV10": -4.29, "r²SCAN": -3.48, "PBEsol": -4.54, "LDA": -2.75}, "e15_C_per_m2": {"r²SCAN+rVV10": -0.98, "r²SCAN": -0.64, "PBEsol": -1.22, "LDA": -0.67}, "e24_C_per_m2": {"r²SCAN+rVV10": 0.59, "r²SCAN": 0.57, "PBEsol": 0.62, "LDA": 0.64}, "d33f_pm_per_V": {"r²SCAN+rVV10": -4.52, "r²SCAN": -4.56, "PBEsol": -4.49, "LDA": -1.77}, "C11_C22_C33_GPa": {"r²SCAN+rVV10": [153, 330, 340], "r²SCAN": [152, 343, 332], "PBEsol": [135, 307, 323], "LDA": [241, 357, 354]}, "C23_C13_C12_GPa": {"r²SCAN+rVV10": [82, 6, 29], "r²SCAN": [93, 7, 49], "PBEsol": [75, 5, 19], "LDA": [100, 49, 78]}, "C44_C55_C66_GPa": {"r²SCAN+rVV10": [79, 29, 95], "r²SCAN": [75, 9, 81], "PBEsol": [73, 25, 91], "LDA": [78, 59, 110]}, "gap_eV": {"r²SCAN+rVV10": 3.37, "r²SCAN": 3.5, "PBEsol": 2.97, "LDA": 2.91, "HSE06": 4.65}, "lattice_constants_A": {"r²SCAN+rVV10": [5.312, 5.027, 5.068], "r²SCAN": [5.341, 5.044, 5.081], "PBEsol": [5.301, 5.022, 5.06], "LDA": [5.237, 4.984, 5.017]}, "what_explains_them_in_r²SCAN+rVV10": {"angles_deg": [91.6, 91.1, 91.1], "volume_per_cation_site_A3": 33.82, "density_g_per_cm3": 7.659, "by_element": {"Ti": {"coordination": 5.5, "bond_A": 1.98, "bader_charge_e": 2.36, "mean_born_charge_e": 5.41, "shift_against_O_pm_per_MV_per_cm": 2.54, "shift_against_O_pm_per_percent_of_strain": -3.22}, "Hf": {"coordination": 6.5, "bond_A": 2.127, "bader_charge_e": 2.73, "mean_born_charge_e": 5.32, "shift_against_O_pm_per_MV_per_cm": 1.21, "shift_against_O_pm_per_percent_of_strain": -1.48}, "Zr": {"coordination": 6.4, "bond_A": 2.139, "bader_charge_e": 2.69, "mean_born_charge_e": 5.36, "shift_against_O_pm_per_MV_per_cm": 1.88, "shift_against_O_pm_per_percent_of_strain": -2.47}, "O": {"coordination": 3.2, "bond_A": 2.11, "bader_charge_e": -1.33, "mean_born_charge_e": -2.67}}, "mean_stress_in_the_plane_GPa": 4.6, "anions'_mean_polar_shift_A": 0.219, "effective_polar_frequency_per_cm": 243, "ions'_part_of_the_permittivity_33": {"linear": 41.1, "between fields of ±1 MV/cm": 41.1}, "with_the_ions_clamped": {"e33_C_per_m2": 0.58, "C33_GPa": 432}, "ions'_part_of_e33_C_per_m2": {"linear": -4.27, "between strains of ±0.5%": -4.27}}}, "tetragonal (P4₂/nmc)": {"orientation": "It has its fourfold axis at about 55° to the film's normal.", "mean_static_permittivity": {"r²SCAN+rVV10": 47.3, "r²SCAN": 35.0, "PBEsol": 38.8, "LDA": 37.7}, "static_permittivity_normal_to_the_film": {"r²SCAN+rVV10": 37.3, "r²SCAN": 33.4, "PBEsol": 36.4, "LDA": 33.2}, "static_permittivity's_principal_values": {"r²SCAN+rVV10": [18.5, 45.4, 77.8], "r²SCAN": [18.5, 38.4, 48.2], "PBEsol": [19.8, 47.1, 49.5], "LDA": [19.8, 41.8, 51.6]}, "mean_optical_permittivity": {"r²SCAN+rVV10": 5.01, "r²SCAN": 4.97, "PBEsol": 5.46, "LDA": 5.49}, "gap_eV": {"r²SCAN+rVV10": 3.49, "r²SCAN": 3.36, "PBEsol": 3.04, "LDA": 3.08, "HSE06": 4.77}, "lattice_constants_A": {"r²SCAN+rVV10": [5.268, 5.036, 5.075], "r²SCAN": [5.291, 5.053, 5.086], "PBEsol": [5.247, 5.03, 5.073], "LDA": [5.189, 5.001, 5.022]}, "share_of_Hf_and_Zr_with_eight_bonds_of_those_that_vacancies_allow": {"r²SCAN+rVV10": 0.29, "r²SCAN": 0.21, "PBEsol": 0.25, "LDA": 0.32}, "what_explains_them_in_r²SCAN+rVV10": {"angles_deg": [91.4, 91.5, 91.5], "volume_per_cation_site_A3": 33.62, "density_g_per_cm3": 7.703, "by_element": {"Ti": {"coordination": 5.0, "bond_A": 1.927, "bader_charge_e": 2.35, "mean_born_charge_e": 5.27, "shift_against_O_pm_per_MV_per_cm": 12.93}, "Hf": {"coordination": 6.1, "bond_A": 2.108, "bader_charge_e": 2.73, "mean_born_charge_e": 5.3, "shift_against_O_pm_per_MV_per_cm": 11.78}, "Zr": {"coordination": 6.4, "bond_A": 2.138, "bader_charge_e": 2.7, "mean_born_charge_e": 5.38, "shift_against_O_pm_per_MV_per_cm": 11.37}, "O": {"coordination": 3.0, "bond_A": 2.092, "bader_charge_e": -1.33, "mean_born_charge_e": -2.67}}, "mean_stress_in_the_plane_GPa": 0.9, "anions'_mean_tetragonal_shift_along_a_b_c_A": [0.36, 0.0, 0.02], "effective_polar_frequency_per_cm": 209, "ions'_part_of_the_permittivity_33": {"linear": 66.3, "between fields of ±1 MV/cm": 252.6}}}, "monoclinic (P2₁/c)": {"orientation": "It has its long axis (when stress-free) at about 55° to the film's normal, its twofold axis at about 55° to the film's normal and the normal within its obtuse angle.", "mean_static_permittivity": {"r²SCAN+rVV10": 22.9, "r²SCAN": 23.5, "PBEsol": 23.7, "LDA": 22.3}, "static_permittivity_normal_to_the_film": {"r²SCAN+rVV10": 24.5, "r²SCAN": 25.0, "PBEsol": 25.1, "LDA": 23.4}, "static_permittivity's_principal_values": {"r²SCAN+rVV10": [17.9, 25.2, 25.6], "r²SCAN": [17.8, 25.8, 26.9], "PBEsol": [18.3, 26.3, 26.7], "LDA": [17.6, 24.5, 24.6]}, "mean_optical_permittivity": {"r²SCAN+rVV10": 5.13, "r²SCAN": 5.09, "PBEsol": 5.59, "LDA": 5.6}, "gap_eV": {"r²SCAN+rVV10": 3.51, "r²SCAN": 3.49, "PBEsol": 3.12, "LDA": 3.14, "HSE06": 4.76}, "lattice_constants_A": {"r²SCAN+rVV10": [5.095, 5.281, 4.917], "r²SCAN": [5.124, 5.291, 4.932], "PBEsol": [5.087, 5.28, 4.906], "LDA": [5.031, 5.242, 4.865]}, "what_explains_them_in_r²SCAN+rVV10": {"angles_deg": [90.3, 95.5, 90.7], "volume_per_cation_site_A3": 32.93, "density_g_per_cm3": 7.867, "by_element": {"Ti": {"coordination": 6.1, "bond_A": 2.024, "bader_charge_e": 2.35, "mean_born_charge_e": 5.19, "shift_against_O_pm_per_MV_per_cm": 0.91}, "Hf": {"coordination": 6.7, "bond_A": 2.122, "bader_charge_e": 2.72, "mean_born_charge_e": 5.27, "shift_against_O_pm_per_MV_per_cm": 0.61}, "Zr": {"coordination": 6.7, "bond_A": 2.133, "bader_charge_e": 2.68, "mean_born_charge_e": 5.32, "shift_against_O_pm_per_MV_per_cm": 0.61}, "O": {"coordination": 3.3, "bond_A": 2.11, "bader_charge_e": -1.33, "mean_born_charge_e": -2.64}}, "mean_stress_in_the_plane_GPa": -2.0, "effective_polar_frequency_per_cm": 324, "ions'_part_of_the_permittivity_33": {"linear": 19.1, "between fields of ±1 MV/cm": 19.1}}}}, "changes": {"from": "Hf0.5Zr0.5O2 with Ti on 12.5% of the cation sites, as a (111) film at 0% biaxial strain", "the polar phase's static permittivity normal to the film": {"r²SCAN+rVV10": 10.1, "r²SCAN": 9.8, "PBEsol": 10.8, "LDA": 1.7, "methods_agree_on_the_sign": "yes"}, "the polar phase's e33, in C/m²": {"r²SCAN+rVV10": -1.42, "r²SCAN": -1.29, "PBEsol": -1.62, "LDA": -0.54, "methods_agree_on_the_sign": "yes"}, "the polar phase's d33 with its plane clamped, in pm/V": {"r²SCAN+rVV10": -0.66, "r²SCAN": 0.64, "PBEsol": -0.97, "LDA": 0.37, "methods_agree_on_the_sign": "no"}, "the tetragonal phase's static permittivity normal to the film, with its fourfold axis at about 55° to the film's normal": {"r²SCAN+rVV10": -26.1, "PBEsol": -61.5, "LDA": -50.7, "methods_agree_on_the_sign": "yes", "note": "In at least one method the other case's tetragonal cell is far from its pure phase."}}, "r²SCAN+rVV10_structure_of_the_polar_phase": {"cell_A": [[10.623, -0.139, -0.138], [-0.058, 10.054, -0.138], [-0.058, -0.139, 10.135]], "fractional_positions": {"Ti": "0.9710 0.0000 0.9927; 0.7799 0.5009 0.7406; 0.4683 0.4979 0.4879; 0.5274 0.2500 0.2539", "Hf": "0.9819 0.9896 0.5030; 0.0176 0.7628 0.2480; 0.9885 0.4933 0.4990; 0.0138 0.2570 0.7465; 0.7358 0.7543 0.4984; 0.7350 0.2638 0.5088; 0.5108 0.7413 0.7399; 0.5175 0.7564 0.2468; 0.4802 0.4821 0.0139; 0.5161 0.2624 0.7513; 0.2710 0.9962 0.2487; 0.2369 0.7573 0.0054; 0.2334 0.7623 0.5039; 0.2359 0.2511 0.0013", "Zr": "0.0145 0.7627 0.7555; 0.9837 0.4889 0.9975; 0.0111 0.2518 0.2473; 0.7604 0.9920 0.7492; 0.7659 0.9954 0.2481; 0.7366 0.7513 0.9951; 0.7689 0.4968 0.2525; 0.7317 0.2627 0.0028; 0.4894 0.9890 0.9964; 0.4867 0.9916 0.5035; 0.2670 0.9949 0.7566; 0.2678 0.4955 0.7531; 0.2583 0.4922 0.2515; 0.2370 0.2566 0.5009", "O": "0.8563 0.8607 0.8721; 0.8857 0.8563 0.6232; 0.8595 0.8572 0.3720; 0.8980 0.8663 0.1184; 0.9312 0.5957 0.8260; 0.8197 0.5913 0.5774; 0.9339 0.5988 0.3298; 0.8211 0.5942 0.0784; 0.8519 0.3645 0.8682; 0.8969 0.3624 0.6226; 0.8555 0.3612 0.3762; 0.8874 0.3568 0.1229; 0.9300 0.0949 0.8323; 0.8202 0.0972 0.5807; 0.9307 0.0935 0.3316; 0.8207 0.0941 0.0740; 0.6060 0.8749 0.8695; 0.6358 0.8829 0.6208; 0.6120 0.8954 0.3718; 0.6435 0.8867 0.1204; 0.6854 0.6386 0.8130; 0.5676 0.6407 0.5650; 0.6807 0.6576 0.3238; 0.5723 0.6506 0.0771; 0.5979 0.3768 0.8978; 0.6605 0.3832 0.6567; 0.5933 0.3851 0.3979; 0.6351 0.3897 0.1420; 0.6748 0.1459 0.8370; 0.5755 0.1546 0.5825; 0.6815 0.1630 0.3264; 0.5707 0.1526 0.0937; 0.3568 0.8576 0.8768; 0.3885 0.8584 0.6268; 0.3617 0.8646 0.3752; 0.3963 0.8591 0.1253; 0.4335 0.5917 0.8367; 0.3243 0.6019 0.5820; 0.4314 0.5965 0.3307; 0.3190 0.5914 0.0801; 0.3551 0.3572 0.8801; 0.3997 0.3688 0.6258; 0.3461 0.3773 0.3871; 0.3902 0.3474 0.1386; 0.4327 0.0965 0.8286; 0.3224 0.0949 0.5772; 0.4355 0.1131 0.3278; 0.3173 0.0862 0.0699; 0.1028 0.8970 0.8930; 0.1356 0.8949 0.6333; 0.1108 0.8940 0.3840; 0.1518 0.8780 0.1413; 0.1800 0.6595 0.8281; 0.0726 0.6585 0.5790; 0.1805 0.6572 0.3316; 0.0720 0.6508 0.0793; 0.1081 0.3906 0.8738; 0.1422 0.3928 0.6237; 0.1036 0.3896 0.3727; 0.1364 0.3810 0.1227; 0.1798 0.1591 0.8216; 0.0697 0.1558 0.5750; 0.1817 0.1574 0.3200; 0.0663 0.1380 0.0697"}}, "notes_on_the_results": {"doubts": ["In every method the tetragonal cell has distorted with the cell's own period, and only 21 to 32% of the Hf and Zr that could have eight bonds keep them. That can halve its permittivity.", "The tetragonal phase's ions don't respond linearly to fields of ±1 MV/cm in r²SCAN+rVV10, so its linear values may hold only for much smaller ones."]}, "run_times": ["one phase's search with PET-MAD, and its r²SCAN+rVV10 relaxations in our DFT code, 3 runs (96 atoms): 193 to 444 s each on 4 vCPUs (AMD EPYC).", "one phase's search with PET-MAD, and its r²SCAN+rVV10 relaxations in our DFT code, 3 runs (96 atoms): 168 to 699 s each on 8 vCPUs (AMD EPYC).", "one phase's r²SCAN+rVV10 relaxations in our DFT code as a clamped film, with starts and steps from PET-MAD, 3 runs (96 atoms): 280 to 702 s each on 8 vCPUs (AMD EPYC, Intel Xeon).", "r²SCAN+rVV10 relaxations and responses to fields and strains, for 3 phases, in our DFT code (96 atoms): 3,115 s on 16 vCPUs (AMD EPYC).", "the phases relaxed again in r²SCAN, in our DFT code, with steps from PET-MAD (96 atoms): 462 s on 8 vCPUs (Intel Xeon).", "r²SCAN relaxations and responses to fields and strains, for 3 phases, in our DFT code (96 atoms): 4,121 s on 16 vCPUs (Intel Xeon).", "the phases relaxed again in PBEsol, in our DFT code, with steps from PET-MAD (96 atoms): 180 s on 8 vCPUs (AMD EPYC).", "PBEsol relaxations and responses to fields and strains, for 3 phases, in our DFT code (96 atoms): 1,646 s on 16 vCPUs (AMD EPYC 9755).", "the phases relaxed again in LDA, in our DFT code, with steps from PET-MAD (96 atoms): 212 s on 8 vCPUs (Intel Xeon).", "LDA relaxations and responses to fields and strains, for 3 phases, in our DFT code (96 atoms): 1,002 s on 16 vCPUs (AMD EPYC).", "HSE06 single points in our DFT code, with a search for lower electronic states (96 atoms): 29 s on one H100."]}